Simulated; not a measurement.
{"formula": "Cs2ReBr2Cl4", "space_group": "I4/mmm", "property": "refractive index and optical absorption", "method": {"name": "r²SCAN+rVV10 by independent particles, moved to HSE06's gap, without excitons, local fields, phonons or spin–orbit coupling", "program": "dft", "known_error": "We have no test on magnets, and in our tests on 54 other crystals with direct gaps over 1.2 eV, it missed the refractive index measured below the gap by 3% on average."}, "notes": ["In a magnet one shift for all transitions is crude, and those within an ion's own shell, which colour many such crystals, are missing. If p, d or f levels of Re form a band edge, spin–orbit coupling mixes them, which can brighten a weak or forbidden transition, though not one that parity forbids.", "Spin–orbit coupling, which is left out, may change the gap and this spectrum.", "The onsets share the error of HSE06's gap. In our one test on a magnet of a 4d or 5d metal HSE06's gap was about 2 eV wider than the measured one, and in 44 magnetic insulators of 3d metals it missed by 0.7 eV on average.", "The remaining notes are on the crystal's structure and ground state.", "Without a U, the gap in r²SCAN+rVV10 of a compound with moments on an open d shell can be several times too narrow.", "With spin–orbit coupling a gap in r²SCAN+rVV10 is usually too narrow, so it needn't be nearer the real one than the gap without.", "The magnetic orders were compared without spin–orbit coupling, which is strong on Re, and can change which is lowest.", "r²SCAN+rVV10 can choose the wrong magnetic order, or give one to a crystal that really has none."], "values": {"refractive_index_at_long_wavelengths": 1.88, "electronic_permittivity": 3.55, "refractive_index_at_589_nm": 1.94, "refractive_index_at_589_nm_by_polarisation": {"across c": 1.91, "along c": 2.0}, "birefringence_at_long_wavelengths": 0.069, "birefringence_at_589_nm": 0.091, "abbe_number": 17, "onset_of_direct_absorption_at_1_per_μm_eV": 3.16, "onset_above_band_gap_eV": 0.1, "onset_of_direct_absorption_at_10_per_μm_eV": 3.21, "direct_absorption_at_589_nm_per_μm": 0, "efficiency_of_an_ideal_solar_cell_0.5_μm_thick_by_direct_absorption_percent": 1.5}, "structure": {"cell": {"a": 7.41, "c": 10.063}, "sites": [["Cs", "4d", 0, 0.5, 0.25], ["Re", "2a", 0, 0, 0], ["Br", "4e", 0, 0, 0.2507], ["Cl", "8h", 0.226, 0.226, 0]], "relaxed_in": "r²SCAN+rVV10", "starting_structure": "a calculated one from the Alexandria database"}, "ground_state": {"method": "r²SCAN+rVV10", "program": "dft", "energy_above_hull_meV_per_atom": 2, "magnetic_order": "antiferromagnetic"}, "notes_on_the_results": {"notes": ["Every transition is moved up by 1.05 eV, which makes the least direct gap 3.06 eV, as in HSE06. That is also its band gap.", "The transition across r²SCAN+rVV10's least direct gap is weak: its Kane energy 2|p|²/m is 0.01 eV, as a mean over polarisations (0.02 across c and 0.00 along c). That is summed over the 2 transitions within about 0.03 eV of the lowest. The first transition at that point whose mean Kane energy is 1 eV or more lies 1.90 eV higher.", "The polarisations' onsets lie close together: their spread, from where one reaches 1 per μm to where all do, is 0.01 eV.", "Up to 10 eV, the mean ε₂, smoothed by 0.1 eV, has 7 peaks, of which the lowest in energy and the most prominent are 1.1 at 3.3 eV, 3.0 at 4.5 eV, 2.3 at 5.3 eV and 2.1 at 6.6 eV.", "Sunlight (AM1.5G) offers 1.5 mA/cm² above the band gap of 3.06 eV, of which a film 500 nm thick on a mirror, with no reflection at its front, absorbs 0.6. With only the radiative loss of a perfect absorber with that gap, a film's efficiency would be 1.5%."]}, "run_times": {"this_property": ["HSE06 single point with band energies (18 atoms, 18 k-points, bands at 6 k-points, spin-polarised): 49 s on 16 vCPUs (Intel Xeon).", "r²SCAN+rVV10 single point with independent-particle optics (18 atoms, 72 k-points, 182 bands, k·p interpolation between the k-points, spin-polarised): 53 s on 16 vCPUs (Intel Xeon).", "r²SCAN+rVV10 single point with independent-particle optics (18 atoms, 72 k-points, 1 k-point for the optics, 45 empty bands, spin-polarised): 61 s on 16 vCPUs (Intel Xeon).", "Together these used 43 vCPU-minutes."]}}